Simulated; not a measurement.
{"material": "amorphous SiO₂/largely crystalline HfO₂ with an oxide layer of 75% Mo and 25% Dy", "family": "dipole layers between amorphous silica and largely crystalline hafnia", "design": {"dopant": "Mo", "codopant": "Dy", "share": 25}, "added_cations_1e14_per_cm2": {"Dy": 1.81, "Mo": 5.44}, "method": "Learned potentials made this structure. NEP89 quenched the two films, and PET-MAD relaxed them, and then, with every mass set to 25 u, melted the middle of the stack at 5000 K, held it at 3200 K for 4.5 ps, cooled it to 1400 K in 9 ps and then to 100 K, and relaxed it. r²SCAN in our DFT code at 500 eV (PAW, Γ point, dipole correction) then relaxed it for up to 12 steps, towards 0.12 eV/Å. Atoms tagged 0 stayed where the potentials put them, and those tagged 2 moved as one body. The undoped stacks' and crystalline oxides' values were calculated beforehand in our DFT code, with the same PAW files. A threshold shift is the vacuum step of a blank, which is the same stack with a layer of HfO₂, less this stack's. The learned potential is poor for open 4f shells, so it melted Y in place of Dy, and only the DFT relaxation tells the two apart. There Dy is trivalent, with its 4f electrons held in the core, so their levels are left out of the gap.", "check_against_measurements": "This method missed its check: for six elements, differences between mean shifts were 0.32 V off, where 0.25 was allowed and predicting no change gives 0.44. That supports a large change's direction, and not its size. The other quantities are unchecked. Measured with Dy alone, in other stacks: about −0.25 V from a 1 nm cap, of which an unknown share reached the interface (Van Elshocht et al., Journal of Vacuum Science and Technology B 27, 209, 2009). No measured shift was compared for Mo.", "limits": "There is no silicon channel, gate metal or fixed charge, and the layer was put at the interface by hand. The potentials have no explicit long-range electrostatics. PET-MAD's energies favour large dipoles more than r²SCAN's do, so it probably exaggerates differences between layers. The slab's free faces can set its gap. The melt's height is fixed by an assumed volume for each oxide, which the added thickness mostly repeats.", "note": "This is one small glass. Its step scatters from glass to glass by 0.6 to 1.2 V, depending on the layer, so only the mean of many is a prediction. A state's shares are as our DFT code divides it among the atoms, and another division would give other shares.", "caution": "Some of these results are doubtful; see the notes after them.", "zero_of_the_shifts": "The blank only adds HfO₂ to HfO₂, which should shift nothing, yet its vacuum step lies 0.26 ± 0.05 V from that of the stack with no layer, for an unknown cause. So the zero of these shifts is unsure by about that much, and those from the blank were mostly more negative than the measured ones. This layer's mean shift is negative from the blank and positive from the stack with no layer, so the calculation doesn't show which way it moves a threshold.", "threshold_shift_of_all_cells_V": {"mean": -0.153, "standard_error": 0.077, "cells": 123, "mean_from_the_stack_with_no_layer": 0.105}, "r2SCAN": {"vacuum_step_hafnia_less_silica_eV": -2.316, "slab_gap_eV": 2.036, "highest_filled_state_shares": {"Si": 0.05, "O": 0.95, "Hf": 0.0, "Dy": 0.0, "Mo": 0.0}, "lowest_empty_state_shares": {"Si": 0.0, "O": 0.39, "Hf": 0.05, "Dy": 0.0, "Mo": 0.55}, "threshold_shift_V": 0.92, "largest_force_left_eV_per_angstrom": 0.448, "dopants": {"Dy": {"effective_coordination_number": 5.03, "oxygen_bond_angstrom": 2.229, "share_of_its_oxygens_on_Si": 0.1, "share_of_its_oxygens_on_Hf": 0.7}, "Mo": {"effective_coordination_number": 4.13, "oxygen_bond_angstrom": 1.8, "share_of_its_oxygens_on_Si": 0.15, "share_of_its_oxygens_on_Hf": 0.69}}, "Si_O_Si_bridges": 46, "oxygens_on_one_Si": 5, "O_O_bonds": 0}, "structure_from_the_learned_potentials": {"cell_angstrom": [10.5, 10.5, 30.0], "elements": "Si O O Si O O O O O O O O O O Si O O O O Si O Si O Si O O O Si O O Si O Si Si O O O O O Si O O Si Si Si Si Si O O O O O O Si Si O O O Si Si Si Si O O O O O O Si Si O O O O Hf O O Hf Hf O O Hf O O O O O Hf Hf O O Hf Hf O O Hf O O O O O Hf O O O Hf Hf Hf O O Hf O O O Hf O O O O O O O O Hf O Hf Hf Hf Hf O O O O O O O O Hf Hf Hf Hf O O O Dy O O O O Mo Mo O O O O O O Mo O O O O Mo O Mo O O O Dy O O Mo O", "tags": "10011111001101001000000010101101100110010001010000011001001111001111100122122122222111111222112121112121222112121222112211221121211122121222111111111111111111111111111111111", "positions_angstrom": [[5.942, 5.488, 9.646], [6.033, 1.217, 6.138], [3.886, 8.082, 8.454], [3.461, 5.594, 11.487], [1.388, 1.077, 11.688], [0.253, 6.347, 11.663], [10.326, 0.292, 9.605], [6.529, 4.04, 10.058], [4.447, 2.524, 7.865], [1.002, 2.716, 5.101], [2.633, 2.748, 12.896], [7.816, 2.025, 11.096], [8.086, 0.843, 7.824], [1.341, 7.738, 9.486], [3.244, 1.565, 8.394], [6.092, 9.52, 7.67], [0.518, 3.419, 11.395], [9.304, 9.105, 7.873], [6.905, 5.936, 5.867], [1.547, 9.244, 5.705], [5.449, 5.414, 8.117], [9.769, 4.477, 8.334], [0.288, 3.91, 7.234], [2.596, 6.413, 5.828], [6.606, 10.491, 12.232], [10.462, 9.365, 5.426], [7.928, 10.043, 10.047], [6.982, 0.121, 6.84], [6.526, 1.021, 18.992], [4.643, 5.899, 10.464], [2.14, 1.703, 5.716], [8.782, 4.569, 11.322], [7.078, 7.055, 11.73], [4.805, 9.402, 8.641], [7.857, 9.764, 5.772], [8.875, 3.315, 9.041], [5.812, 8.004, 12.142], [8.753, 5.523, 7.644], [1.642, 5.239, 5.23], [2.035, 2.716, 11.261], [5.622, 3.816, 5.965], [9.032, 7.354, 5.809], [8.516, 5.862, 6.08], [7.91, 0.443, 11.413], [4.952, 2.414, 6.314], [0.253, 0.075, 11.179], [9.152, 8.893, 6.238], [4.192, 6.049, 5.808], [2.104, 0.169, 5.164], [2.278, 7.878, 5.123], [9.487, 4.816, 5.219], [2.741, 2.056, 9.871], [0.886, 9.072, 11.554], [5.515, 5.344, 6.481], [2.284, 7.912, 8.205], [4.032, 9.883, 12.67], [2.138, 6.531, 7.383], [2.01, 1.713, 7.352], [8.949, 10.357, 8.825], [1.243, 7.537, 11.076], [10.366, 4.865, 11.044], [7.991, 3.459, 10.406], [3.814, 0.082, 8.232], [1.738, 9.137, 7.308], [0.129, 5.186, 9.478], [9.38, 0.177, 12.086], [7.04, 6.625, 10.156], [2.674, 7.034, 11.61], [5.325, 9.542, 11.822], [0.465, 4.179, 5.644], [3.65, 2.209, 5.366], [5.156, 9.587, 10.203], [7.392, 10.013, 24.832], [2.144, 3.002, 24.85], [7.234, 8.338, 20.752], [2.144, 10.007, 24.838], [4.587, 6.499, 24.899], [1.902, 8.148, 20.704], [6.016, 3.002, 23.358], [9.831, 3.006, 24.896], [7.391, 3.01, 24.826], [0.771, 10.008, 23.366], [9.833, 6.509, 24.89], [8.519, 9.575, 19.867], [1.021, 3.0, 21.206], [0.931, 9.963, 21.238], [0.628, 6.601, 21.253], [4.848, 0.13, 19.887], [7.162, 4.675, 20.739], [2.144, 6.509, 24.848], [4.587, 2.997, 24.894], [0.773, 3.009, 23.375], [0.332, 4.748, 20.575], [8.999, 4.288, 20.257], [10.156, 4.757, 23.08], [5.16, 8.348, 16.173], [2.18, 8.255, 22.886], [1.281, 1.107, 14.835], [3.631, 5.266, 17.957], [9.937, 1.555, 19.631], [7.428, 8.257, 22.881], [6.252, 4.653, 17.054], [10.155, 8.258, 23.074], [3.216, 6.718, 20.144], [2.183, 4.76, 22.893], [8.686, 8.258, 24.463], [3.436, 1.25, 24.471], [10.182, 1.316, 17.742], [5.626, 8.503, 19.56], [7.43, 4.765, 22.877], [1.666, 1.191, 20.472], [4.587, 10.0, 24.896], [7.328, 8.822, 17.348], [9.833, 10.008, 24.889], [8.683, 1.257, 24.46], [7.427, 1.258, 22.874], [5.954, 10.319, 15.754], [6.162, 6.464, 21.162], [10.155, 1.26, 23.076], [4.9, 1.25, 23.075], [3.68, 7.764, 17.688], [6.039, 4.803, 19.079], [4.905, 4.754, 23.083], [3.436, 8.249, 24.472], [6.52, 2.924, 21.217], [4.98, 6.652, 19.208], [8.683, 4.757, 24.463], [2.654, 9.65, 17.75], [6.017, 10.003, 23.364], [1.488, 6.111, 16.36], [5.506, 4.808, 15.157], [6.281, 10.167, 21.301], [2.18, 1.262, 22.886], [4.904, 8.251, 23.081], [8.251, 7.126, 19.508], [7.393, 6.508, 24.842], [1.606, 0.812, 18.35], [0.774, 6.508, 23.371], [6.022, 6.504, 23.369], [3.439, 4.75, 24.476], [10.01, 4.96, 16.304], [2.956, 3.19, 15.674], [5.819, 6.634, 17.264], [3.584, 1.569, 20.327], [8.02, 1.166, 20.68], [9.98, 9.689, 17.603], [8.469, 7.722, 12.253], [9.516, 6.947, 17.245], [3.106, 9.566, 19.868], [8.83, 8.353, 18.089], [2.227, 6.333, 17.913], [0.648, 8.219, 13.949], [0.456, 4.014, 14.648], [4.108, 7.324, 14.75], [4.067, 5.425, 12.981], [2.716, 4.287, 10.989], [8.11, 4.568, 16.702], [9.44, 7.752, 13.906], [8.736, 8.914, 14.889], [5.8, 2.552, 16.765], [3.132, 9.494, 15.842], [4.576, 10.437, 17.859], [1.79, 2.802, 14.52], [6.706, 5.798, 12.726], [5.41, 6.17, 14.05], [10.435, 3.149, 17.082], [9.357, 6.153, 14.672], [6.497, 7.412, 14.854], [2.287, 9.775, 13.833], [0.984, 5.246, 18.778], [1.404, 8.009, 18.634], [6.411, 0.928, 17.08], [8.163, 1.151, 16.935]]}, "structure_after_r2SCAN": {"cell_angstrom": [10.5, 10.5, 30.0], "elements": "Si O O Si O O O O O O O O O O Si O O O O Si O Si O Si O O O Si O O Si O Si Si O O O O O Si O O Si Si Si Si Si O O O O O O Si Si O O O Si Si Si Si O O O O O O Si Si O O O O Hf O O Hf Hf O O Hf O O O O O Hf Hf O O Hf Hf O O Hf O O O O O Hf O O O Hf Hf Hf O O Hf O O O Hf O O O O O O O O Hf O Hf Hf Hf Hf O O O O O O O O Hf Hf Hf Hf O O O Dy O O O O Mo Mo O O O O O O Mo O O O O Mo O Mo O O O Dy O O Mo O", "tags": "10011111001101001000000010101101100110010001010000011001001111001111100122122122222111111222112121112121222112121222112211221121211122121222111111111111111111111111111111111", "positions_angstrom": [[5.941, 5.449, 9.649], [6.033, 1.217, 6.138], [3.886, 8.082, 8.454], [3.483, 5.594, 11.544], [1.336, 1.135, 11.598], [0.289, 6.302, 11.648], [10.323, 0.227, 9.634], [6.519, 3.992, 10.048], [4.447, 2.524, 7.865], [1.002, 2.716, 5.101], [2.868, 2.602, 12.722], [7.831, 2.011, 11.1], [8.086, 0.843, 7.824], [1.403, 7.723, 9.531], [3.244, 1.565, 8.394], [6.092, 9.52, 7.67], [0.553, 3.426, 11.413], [9.304, 9.105, 7.873], [6.905, 5.936, 5.867], [1.547, 9.244, 5.705], [5.449, 5.414, 8.117], [9.769, 4.477, 8.334], [0.288, 3.91, 7.234], [2.596, 6.413, 5.828], [6.634, 10.471, 12.239], [10.462, 9.365, 5.426], [7.921, 10.032, 10.044], [6.982, 0.121, 6.84], [6.834, -0.068, 19.01], [4.68, 5.893, 10.528], [2.14, 1.703, 5.716], [8.799, 4.541, 11.31], [7.128, 6.884, 11.775], [4.805, 9.402, 8.641], [7.857, 9.764, 5.772], [8.884, 3.305, 9.036], [5.98, 7.943, 12.163], [8.753, 5.523, 7.644], [1.642, 5.239, 5.23], [2.054, 2.703, 11.213], [5.622, 3.816, 5.965], [9.032, 7.354, 5.809], [8.516, 5.862, 6.08], [7.927, 0.428, 11.411], [4.952, 2.414, 6.314], [0.259, 0.044, 11.22], [9.152, 8.893, 6.238], [4.192, 6.049, 5.808], [2.104, 0.169, 5.164], [2.278, 7.878, 5.123], [9.487, 4.816, 5.219], [2.778, 2.091, 9.848], [0.873, 9.032, 11.63], [5.515, 5.344, 6.481], [2.284, 7.912, 8.205], [4.145, 9.681, 12.721], [2.138, 6.531, 7.383], [2.01, 1.713, 7.352], [8.949, 10.349, 8.829], [1.263, 7.532, 11.112], [10.386, 4.834, 11.022], [7.994, 3.435, 10.394], [3.814, 0.082, 8.232], [1.738, 9.137, 7.308], [0.138, 5.181, 9.467], [9.375, 0.147, 12.102], [7.088, 6.526, 10.185], [2.698, 7.056, 11.726], [5.42, 9.448, 11.82], [0.465, 4.179, 5.644], [3.65, 2.209, 5.366], [5.178, 9.526, 10.211], [7.747, 8.864, 24.985], [2.499, 1.853, 25.002], [7.602, 7.245, 20.874], [2.499, 8.858, 24.99], [4.943, 5.35, 25.052], [2.192, 7.032, 20.876], [6.372, 1.854, 23.511], [10.187, 1.857, 25.048], [7.747, 1.861, 24.979], [1.126, 8.859, 23.519], [10.188, 5.36, 25.042], [8.857, 8.551, 20.055], [1.34, 1.784, 21.355], [1.246, 8.842, 21.424], [1.011, 5.444, 21.441], [5.207, -1.079, 19.879], [7.465, 3.559, 20.815], [2.499, 5.36, 25.001], [4.943, 1.848, 25.046], [1.129, 1.86, 23.528], [0.726, 3.594, 20.764], [9.351, 3.507, 20.463], [10.512, 3.608, 23.233], [5.543, 7.556, 16.602], [2.535, 7.106, 23.039], [1.687, 0.332, 14.326], [4.043, 4.296, 17.983], [9.765, 0.904, 19.569], [7.784, 7.108, 23.034], [6.438, 3.78, 16.963], [10.51, 7.11, 23.227], [3.58, 5.696, 20.268], [2.538, 3.611, 23.046], [9.042, 7.109, 24.616], [3.791, 0.101, 24.624], [10.492, 0.542, 17.892], [5.985, 7.388, 19.652], [7.785, 3.616, 23.03], [2.3, 0.037, 20.797], [4.942, 8.851, 25.049], [7.658, 8.025, 17.535], [10.188, 8.859, 25.042], [9.038, 0.108, 24.613], [7.782, 0.109, 23.027], [6.257, 9.487, 15.876], [6.529, 5.348, 21.275], [10.511, 0.112, 23.229], [5.255, 0.102, 23.227], [3.81, 6.806, 17.763], [6.459, 3.774, 19.072], [5.261, 3.605, 23.236], [3.791, 7.1, 24.624], [6.857, 1.814, 21.352], [5.321, 5.537, 19.342], [9.039, 3.608, 24.616], [2.604, 8.623, 17.979], [6.373, 8.854, 23.516], [1.695, 5.016, 16.558], [5.569, 4.273, 15.142], [6.566, 9.019, 21.42], [2.535, 0.113, 23.039], [5.259, 7.102, 23.234], [8.617, 6.172, 19.526], [7.748, 5.36, 24.995], [1.826, -0.066, 18.767], [1.129, 5.359, 23.524], [6.378, 5.355, 23.521], [3.794, 3.602, 24.629], [10.191, 4.065, 16.174], [3.139, 2.374, 15.503], [6.138, 5.762, 17.436], [4.166, 0.468, 20.536], [8.26, 0.067, 20.823], [10.404, 8.784, 17.839], [8.538, 7.374, 12.413], [9.759, 6.08, 17.221], [3.371, 8.56, 20.137], [9.189, 7.442, 18.183], [2.548, 5.274, 18.05], [0.829, 7.571, 13.897], [0.556, 3.082, 14.602], [4.37, 7.063, 14.99], [4.058, 5.372, 13.058], [2.7, 4.339, 10.998], [8.26, 3.714, 16.479], [9.637, 7.097, 13.945], [9.037, 8.125, 15.13], [6.146, 1.67, 16.855], [2.598, 8.862, 16.137], [4.755, 9.199, 17.901], [2.036, 2.067, 14.261], [6.661, 5.578, 12.707], [5.526, 5.756, 14.154], [10.653, 2.372, 17.182], [9.641, 5.434, 14.589], [6.739, 6.737, 15.077], [2.656, 8.828, 13.951], [1.546, 4.114, 19.058], [1.588, 6.882, 18.88], [6.843, 0.066, 17.14], [8.564, 0.287, 16.899]]}, "notes_on_the_results": {"known_limit": "Where our DFT code holds a lanthanide's 4f shell in the core, it uses pslibrary's PAW files with an added f projector. That projector was set by agreement with VASP, so a repeat in VASP isn't wholly independent. "}, "run_times": ["melt and quench of 2 cells with the learned potential PET-MAD, 64 runs (173 atoms): 3,286 to 8,444 s each on 4 vCPUs (AMD EPYC, Intel Xeon).", "r²SCAN relaxation in our DFT code, 126 runs (173 atoms): 131 to 970 s each on 16 vCPUs (AMD EPYC, Intel Xeon).", "HSE06 single point in our DFT code, 4 runs (173 atoms): 811 to 1,374 s each on 16 vCPUs (AMD EPYC, Intel Xeon)."]}